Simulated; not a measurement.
{"material": "MoSi₂N₄ on MoTe₂", "family": "stacked monolayers of unlike semiconductors", "design": {"first": "MoTe2", "second": "MoSi2N4"}, "what": "The band offsets of one monolayer on another. The barrier for an electron is the second sheet's conduction edge less the first's, and for a hole the first's valence edge less the second's. Where a sheet's two faces are of different elements, the one named last faces the other sheet. A polar sheet's free structure may be given either way up. No sheet's stability was tested. Structures are Cartesian, in Å.", "method": "Each free sheet is relaxed in r²SCAN+rVV10 within its structure type, after a rough relaxation in PBEsol. Its band edges against the vacuum are HSE06's, with r²SCAN's shift by spin–orbit coupling. A slightly strained common cell, relaxed in r²SCAN+rVV10, adds the dipole that joining makes. It stands for a twisted or incommensurate stack, on which the spacing and binding depend. The sheets' mixing of states and screening of each other are left out, as are excitons, and an alloy is one ordered cell. All is in VASP, without spin polarisation.", "check_against_measurements": {"summary": "No barrier for electrons was scored against a measurement in this family. Five between dichalcogenides of Mo, W or Pt were missed by 0.07 eV on average (Baranowski 2017, Li 2021, Catanzaro 2023, Zhao 2024, Zhang 2025). The one that was found for another sheet, from MoS₂ into BN, is converted from two measurements for holes that disagree (Xing 2020, Huberich 2026), and the calculation is 1.3 eV under their mean. The barrier for holes failed its check, mostly through doubtful measurements that it missed by up to 2.8 eV, as from WSe₂ into SnS₂ (Zribi 2019). It was 0.4 to 0.5 eV too small into BN from three dichalcogenides (Ulstrup 2019, Sushko 2020, Magorrian 2022), and 0.4 too large from MoSe₂ into PbI₂ (Xiao 2020). From WS₂ into GaS it is 0.97 eV, against 0.58 for stoichiometric GaS and 0.92 for a sulphur-poor film (Lu 2021). The least change below is a guess from those misses. No binding energy was checked.", "properties": {"barrier for electrons": {"bar": "unchecked", "least_change_taken_as_resolved": "0.6 eV"}}, "failed": {"barrier for holes": "an error in a change of 1.12 eV, against a bar of 0.35 and 1.07 for predicting no change, mostly through three doubtful measurements among nine"}}, "caution": "Some of these results are doubtful; see the notes after them.", "first": {"name": "MoTe2", "formula": "MoTe2", "structure_type": "trigonal prisms, like MoS₂", "edges_against_the_facing_vacuum_eV": {"r2SCAN": {"valence": -5.036, "conduction": -3.867}, "HSE06": {"valence": -5.216, "conduction": -3.713}, "HSE06_with_spin_orbit_shift": {"valence": -5.084, "conduction": -3.716}}, "edges_in_this_cell's_zone": ["K", "K"], "gap_eV": 1.367, "least_direct_gap_eV": 1.367, "vacuum_rise_from_far_to_facing_side_eV": 0.0, "before_relaxing": {"symbols": ["Te", "Mo", "Te"], "cell": [[3.5894, 0.0, 0.0], [-1.7947, 3.108512, 0.0], [0.0, 0.0, 17.58497]], "positions": [[0.0, 2.072341, 7.0], [0.0, 0.0, 8.792485], [0.0, 2.072341, 10.58497]]}, "relaxed": {"symbols": ["Te", "Mo", "Te"], "cell": [[3.542262, 0.0, 0.0], [-1.771131, 3.067689, 0.0], [0.0, 0.0, 17.591053]], "positions": [[-0.0, 2.045126, 7.0], [-0.0, 0.0, 8.795526], [-0.0, 2.045126, 10.591053]]}}, "second": {"name": "MoSi2N4", "formula": "MoSi2N4", "structure_type": "seven planes, like MoSi₂N₄", "edges_against_the_facing_vacuum_eV": {"r2SCAN": {"valence": -5.444, "conduction": -3.516}, "HSE06": {"valence": -5.892, "conduction": -3.493}, "HSE06_with_spin_orbit_shift": {"valence": -5.893, "conduction": -3.497}}, "edges_in_this_cell's_zone": ["Γ", "K"], "gap_eV": 2.396, "least_direct_gap_eV": 2.538, "vacuum_rise_from_far_to_facing_side_eV": -0.0, "before_relaxing": {"symbols": ["N", "Si", "N", "Mo", "N", "Si", "N"], "cell": [[2.9484, 0.0, 0.0], [-1.4742, 2.553389, 0.0], [0.0, 0.0, 21.283563]], "positions": [[1.4742, 0.85113, 7.0], [0.0, 1.70226, 7.643982], [0.0, 1.70226, 9.463982], [0.0, 0.0, 10.641782], [0.0, 1.70226, 11.819581], [0.0, 1.70226, 13.639581], [1.4742, 0.85113, 14.283563]]}, "relaxed": {"symbols": ["N", "Si", "N", "Mo", "N", "Si", "N"], "cell": [[2.891217, 0.0, 0.0], [-1.445609, 2.503867, 0.0], [0.0, 0.0, 20.957404]], "positions": [[1.445609, 0.834622, 7.0], [0.0, 1.669245, 7.495911], [0.0, 1.669245, 9.231317], [0.0, -0.0, 10.478702], [0.0, 1.669245, 11.726088], [0.0, 1.669245, 13.461494], [1.445609, 0.834622, 13.957404]]}}, "alignment": "type I, with both carriers lowest in MoTe₂", "barriers_from_first_into_second_eV": {"electron": 0.075, "hole": 0.954}, "stack": {"principal_strains": [[-0.0095, -0.0095], [0.0098, 0.0098]], "spacing_A": 3.625, "rigid_binding_meV_per_A2": 18.73, "rise_of_second_sheet_by_the_dipole_eV": -0.144, "before_relaxing": {"symbols": ["Te", "Mo", "Te", "Te", "Mo", "Te", "Te", "Mo", "Te", "Te", "Mo", "Te", "Te", "Mo", "Te", "Te", "Mo", "Te", "Te", "Mo", "Te", "Te", "Mo", "Te", "Te", "Mo", "Te", "N", "Si", "N", "Mo", "N", "Si", "N", "N", "Si", "N", "Mo", "N", "Si", "N", "N", "Si", "N", "Mo", "N", "Si", "N", "N", "Si", "N", "Mo", "N", "Si", "N", "N", "Si", "N", "Mo", "N", "Si", "N", "N", "Si", "N", "Mo", "N", "Si", "N", "N", "Si", "N", "Mo", "N", "Si", "N", "N", "Si", "N", "Mo", "N", "Si", "N", "N", "Si", "N", "Mo", "N", "Si", "N", "N", "Si", "N", "Mo", "N", "Si", "N", "N", "Si", "N", "Mo", "N", "Si", "N", "N", "Si", "N", "Mo", "N", "Si", "N", "N", "Si", "N", "Mo", "N", "Si", "N"], "cell": [[10.526094, 0.0, 0.0], [-5.263048, 9.115866, 0.0], [0.0, 0.0, 27.833457]], "positions": [[-0.0, 2.025748, 7.0], [0.0, 0.0, 8.795526], [-0.0, 2.025748, 10.591053], [-1.754349, 5.06437, 7.0], [-1.754349, 3.038622, 8.795526], [-1.754349, 5.06437, 10.591053], [-3.508699, 8.102992, 7.0], [-3.508698, 6.077244, 8.795526], [-3.508699, 8.102992, 10.591053], [3.508698, 2.025748, 7.0], [3.508698, 0.0, 8.795526], [3.508698, 2.025748, 10.591053], [1.754349, 5.06437, 7.0], [1.754349, 3.038622, 8.795526], [1.754349, 5.06437, 10.591053], [-1e-06, 8.102992, 7.0], [-0.0, 6.077244, 8.795526], [-1e-06, 8.102992, 10.591053], [7.017396, 2.025748, 7.0], [7.017396, 0.0, 8.795526], [7.017396, 2.025748, 10.591053], [5.263047, 5.06437, 7.0], [5.263047, 3.038622, 8.795526], [5.263047, 5.06437, 10.591053], [3.508697, 8.102992, 7.0], [3.508698, 6.077244, 8.795526], [3.508697, 8.102992, 10.591053], [7.192446, 2.741142, 20.833457], [7.597295, 1.104961, 20.337546], [7.597295, 1.104961, 18.60214], [8.811845, 2.273661, 17.354755], [7.597295, 1.104961, 16.107369], [7.597295, 1.104961, 14.371963], [7.192446, 2.741142, 13.876053], [5.168197, 4.844804, 20.833457], [5.573046, 3.208622, 20.337546], [5.573046, 3.208622, 18.60214], [6.787596, 4.377323, 17.354755], [5.573046, 3.208622, 16.107369], [5.573046, 3.208622, 14.371963], [5.168197, 4.844804, 13.876053], [4.358497, 2.039922, 20.833457], [4.763347, 0.40374, 20.337546], [4.763347, 0.40374, 18.60214], [5.977897, 1.572441, 17.354755], [4.763347, 0.40374, 16.107369], [4.763347, 0.40374, 14.371963], [4.358497, 2.039922, 13.876053], [3.143948, 6.948465, 20.833457], [3.548797, 5.312283, 20.337546], [3.548797, 5.312283, 18.60214], [4.763347, 6.480984, 17.354755], [3.548797, 5.312283, 16.107369], [3.548797, 5.312283, 14.371963], [3.143948, 6.948465, 13.876053], [2.334248, 4.143583, 20.833457], [2.739098, 2.507402, 20.337546], [2.739098, 2.507402, 18.60214], [3.953648, 3.676102, 17.354755], [2.739098, 2.507402, 16.107369], [2.739098, 2.507402, 14.371963], [2.334248, 4.143583, 13.876053], [1.524549, 1.338701, 20.833457], [-3.333649, 8.818386, 20.337546], [-3.333649, 8.818386, 18.60214], [3.143948, 0.87122, 17.354755], [-3.333649, 8.818386, 16.107369], [-3.333649, 8.818386, 14.371963], [1.524549, 1.338701, 13.876053], [1.119699, 9.052126, 20.833457], [1.524548, 7.415945, 20.337546], [1.524548, 7.415945, 18.60214], [2.739098, 8.584645, 17.354755], [1.524548, 7.415945, 16.107369], [1.524548, 7.415945, 14.371963], [1.119699, 9.052126, 13.876053], [0.309999, 6.247245, 20.833457], [0.714849, 4.611063, 20.337546], [0.714849, 4.611063, 18.60214], [1.929399, 5.779764, 17.354755], [0.714849, 4.611063, 16.107369], [0.714849, 4.611063, 14.371963], [0.309999, 6.247245, 13.876053], [-0.4997, 3.442363, 20.833457], [-0.09485, 1.806181, 20.337546], [-0.09485, 1.806181, 18.60214], [1.119699, 2.974882, 17.354755], [-0.09485, 1.806181, 16.107369], [-0.09485, 1.806181, 14.371963], [-0.4997, 3.442363, 13.876053], [9.216695, 0.637481, 20.833457], [4.358497, 8.117165, 20.337546], [4.358497, 8.117165, 18.60214], [0.31, 0.17, 17.354755], [4.358497, 8.117165, 16.107369], [4.358497, 8.117165, 14.371963], [9.216695, 0.637481, 13.876053], [-1.71425, 8.350906, 20.833457], [-1.3094, 6.714724, 20.337546], [-1.3094, 6.714724, 18.60214], [-0.09485, 7.883425, 17.354755], [-1.3094, 6.714724, 16.107369], [-1.3094, 6.714724, 14.371963], [-1.71425, 8.350906, 13.876053], [-2.523949, 5.546024, 20.833457], [8.406995, 3.909842, 20.337546], [8.406995, 3.909842, 18.60214], [-0.90455, 5.078543, 17.354755], [8.406995, 3.909842, 16.107369], [8.406995, 3.909842, 14.371963], [-2.523949, 5.546024, 13.876053], [5.977896, 7.649686, 20.833457], [6.382746, 6.013504, 20.337546], [6.382746, 6.013504, 18.60214], [-2.928799, 7.182204, 17.354755], [6.382746, 6.013504, 16.107369], [6.382746, 6.013504, 14.371963], [5.977896, 7.649686, 13.876053]]}, "relaxed": {"symbols": ["Te", "Mo", "Te", "Te", "Mo", "Te", "Te", "Mo", "Te", "Te", "Mo", "Te", "Te", "Mo", "Te", "Te", "Mo", "Te", "Te", "Mo", "Te", "Te", "Mo", "Te", "Te", "Mo", "Te", "N", "Si", "N", "Mo", "N", "Si", "N", "N", "Si", "N", "Mo", "N", "Si", "N", "N", "Si", "N", "Mo", "N", "Si", "N", "N", "Si", "N", "Mo", "N", "Si", "N", "N", "Si", "N", "Mo", "N", "Si", "N", "N", "Si", "N", "Mo", "N", "Si", "N", "N", "Si", "N", "Mo", "N", "Si", "N", "N", "Si", "N", "Mo", "N", "Si", "N", "N", "Si", "N", "Mo", "N", "Si", "N", "N", "Si", "N", "Mo", "N", "Si", "N", "N", "Si", "N", "Mo", "N", "Si", "N", "N", "Si", "N", "Mo", "N", "Si", "N", "N", "Si", "N", "Mo", "N", "Si", "N"], "cell": [[10.526094, 0.0, 0.0], [-5.263048, 9.115866, 0.0], [0.0, 0.0, 28.176084]], "positions": [[-8.1e-05, 2.025547, 7.000672], [0.00048, 0.000192, 8.81014], [-0.000398, 2.025065, 10.621021], [-1.754506, 5.063982, 7.000384], [-1.754078, 3.037651, 8.809794], [-1.751143, 5.063317, 10.619486], [-3.508763, 8.103065, 7.000489], [-3.507162, 6.077839, 8.809395], [-3.505693, 8.104606, 10.620135], [3.508527, 2.02611, 7.000659], [3.508957, -0.000114, 8.809048], [3.505166, 2.025904, 10.618925], [1.754541, 5.064432, 7.000319], [1.753145, 3.039329, 8.809814], [1.751907, 5.067291, 10.620263], [-0.000115, 8.103184, 7.0], [9.7e-05, 6.077708, 8.808218], [-0.000258, 8.101925, 10.621387], [7.017054, 2.025763, 7.000618], [7.017038, -0.001204, 8.808727], [7.016521, 2.021307, 10.618347], [5.263188, 5.064336, 7.000657], [5.262398, 3.038041, 8.809483], [5.263695, 5.06618, 10.616078], [3.509066, 8.10318, 7.000356], [3.508055, 6.078433, 8.809167], [3.50902, 8.104156, 10.620336], [7.192037, 2.740685, 21.176084], [7.597009, 1.104639, 20.689699], [7.597547, 1.104889, 18.950927], [8.812013, 2.273688, 17.70849], [7.597578, 1.105012, 16.467222], [7.597674, 1.105494, 14.728586], [7.192358, 2.744071, 14.248969], [5.168515, 4.844708, 21.175189], [5.572913, 3.208237, 20.689015], [5.572886, 3.208575, 18.950914], [6.787674, 4.377511, 17.709711], [5.572912, 3.208225, 16.470482], [5.573303, 3.2085, 14.734341], [5.167757, 4.843286, 14.252458], [4.35841, 2.039677, 21.175378], [4.763205, 0.403328, 20.688927], [4.763598, 0.403451, 18.950548], [5.978139, 1.572019, 17.709257], [4.763651, 0.402994, 16.46667], [4.764504, 0.403146, 14.728763], [4.361966, 2.040032, 14.24746], [3.144235, 6.948238, 21.17546], [3.549446, 5.312085, 20.688573], [3.548924, 5.31229, 18.950556], [4.763324, 6.481223, 17.709139], [3.548513, 5.31202, 16.469253], [3.549154, 5.311156, 14.732184], [3.143644, 6.945093, 14.24408], [2.33439, 4.144085, 21.175556], [2.73909, 2.507835, 20.688982], [2.7386, 2.507258, 18.950865], [3.953535, 3.675909, 17.709687], [2.739547, 2.507029, 16.467617], [2.740414, 2.506889, 14.729351], [2.335746, 4.14191, 14.245687], [1.524525, 1.339002, 21.176], [-3.333629, 8.818718, 20.689486], [-3.333574, 8.818615, 18.950671], [3.143987, 0.871043, 17.708534], [-3.333551, 8.818317, 16.466229], [-3.33376, 8.818284, 14.727256], [1.525849, 1.338842, 14.242263], [1.119689, 9.051523, 21.175726], [1.524779, 7.415555, 20.688668], [1.524484, 7.415736, 18.950528], [2.739134, 8.584655, 17.708487], [1.524615, 7.415429, 16.466414], [1.524803, 7.415249, 14.727872], [1.121673, 9.052392, 14.242418], [0.309913, 6.247243, 21.17532], [0.714969, 4.611033, 20.689289], [0.714695, 4.6106, 18.950566], [1.929241, 5.779617, 17.709022], [0.714772, 4.611502, 16.466701], [0.714799, 4.611785, 14.727931], [0.309088, 6.247369, 14.241109], [-0.499706, 3.442371, 21.175895], [-0.095097, 1.806322, 20.689036], [-0.094761, 1.805975, 18.950528], [1.119549, 2.974688, 17.708131], [-0.094832, 1.806122, 16.465735], [-0.095066, 1.807282, 14.726145], [-0.500966, 3.444594, 14.243412], [9.216637, 0.637391, 21.175868], [4.358766, 8.11726, 20.689363], [4.358404, 8.117398, 18.950834], [0.309908, 0.169993, 17.707987], [4.358084, 8.117002, 16.466943], [4.357577, 8.116491, 14.728065], [9.216368, 0.637845, 14.242311], [-1.714047, 8.350832, 21.175373], [-1.309486, 6.715016, 20.688604], [-1.309387, 6.714971, 18.950427], [-0.094798, 7.883255, 17.708521], [-1.309413, 6.714726, 16.466849], [-1.309918, 6.715464, 14.728901], [-1.714098, 8.351449, 14.241896], [-2.523693, 5.546106, 21.175454], [-2.119337, 3.909605, 20.689623], [-2.118788, 3.909812, 18.951583], [-0.904566, 5.078558, 17.708916], [-2.119393, 3.910668, 16.468596], [-2.120085, 3.912029, 14.730692], [-2.526874, 5.548328, 14.246755], [5.978174, 7.649684, 21.175498], [6.383084, 6.013602, 20.688825], [6.382748, 6.013533, 18.950872], [-2.92885, 7.182367, 17.708747], [6.382701, 6.013987, 16.469209], [6.381374, 6.013611, 14.731899], [5.975562, 7.64836, 14.244999]]}}, "notes_on_the_results": {"warnings": ["One barrier is too near zero for this method to settle the type of alignment."]}, "run_times": ["r²SCAN+rVV10 relaxation of a free sheet in VASP, on 9×9 k-points (3 atoms): 271 s on 16 vCPUs (Intel Xeon).", "r²SCAN and HSE06 bands of a free sheet in VASP, on 18×18 k-points, 2 runs (3 to 7 atoms): 262 to 652 s each on 16 vCPUs (AMD EPYC, Intel Xeon).", "r²SCAN bands of a free sheet with spin–orbit coupling in VASP, on 36×36 k-points, 2 runs (3 to 7 atoms): 440 to 865 s each on 16 vCPUs (AMD EPYC, Intel Xeon).", "r²SCAN+rVV10 relaxation of a free sheet in VASP, on 11×11 k-points (7 atoms): 274 s on 16 vCPUs (AMD EPYC).", "r²SCAN+rVV10 search for the stack's spacing in VASP, on 2×2 k-points (118 atoms): 2,261 s on 60 vCPUs (Intel Xeon).", "r²SCAN+rVV10 relaxation of the stack in VASP, on 2×2 k-points (118 atoms): 1,119 s on 60 vCPUs (Intel Xeon).", "r²SCAN+rVV10 energy and dipole of the stack in VASP, on 2×2 k-points (118 atoms): 1,088 s on 60 vCPUs (Intel Xeon).", "r²SCAN+rVV10 energy and dipole of the stack's lower sheet in VASP, on 2×2 k-points (27 atoms): 360 s on 60 vCPUs (AMD EPYC).", "r²SCAN+rVV10 energy and dipole of the stack's upper sheet in VASP, on 2×2 k-points (91 atoms): 334 s on 60 vCPUs (Intel Xeon)."]}